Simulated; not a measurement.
{"formula": "C12H16Cl2CuN4O8", "space_group": "P-1", "property": "band gap", "method": {"name": "HSE06, without phonons or spin–orbit coupling", "program": "dft", "known_error": "In our tests on nine magnetic oxides of copper, HSE06's gap was always wider than the measured one, by 1.4 eV on average."}, "notes": ["The least direct gap is taken within one spin.", "Excitations within a partly filled d shell can absorb light far below this gap.", "Coordinates of k are in the reciprocal axes of the conventional cell.", "The remaining notes are on the crystal's structure and ground state.", "r²SCAN+rVV10 can choose the wrong magnetic order, or give one to a crystal that really has none."], "caution": "The crystal's structure or ground state is in some doubt; see the notes after the results.", "structure": {"cell": {"a": 7.564, "b": 7.759, "c": 7.763, "alpha": 106.01, "beta": 109.85, "gamma": 94.92}, "sites": [["N", "2i", 0.04, 0.8938, 0.7547], ["N", "2i", 0.1866, 0.2399, 0.1039], ["H", "2i", 0.0656, 0.6601, 0.2608], ["H", "2i", 0.112, 0.3323, 0.0565], ["H", "2i", 0.2103, 0.445, 0.6625], ["H", "2i", 0.3027, 0.0568, 0.8289], ["H", "2i", 0.3007, 0.2426, 0.0627], ["H", "2i", 0.3287, 0.9171, 0.5129], ["H", "2i", 0.3145, 0.4472, 0.3808], ["H", "2i", 0.3765, 0.2314, 0.369], ["Cu", "1a", 0, 0, 0], ["C", "2i", 0.0588, 0.7262, 0.4001], ["C", "2i", 0.0953, 0.3329, 0.5579], ["C", "2i", 0.1001, 0.246, 0.3781], ["C", "2i", 0.1906, 0.9482, 0.7153], ["C", "2i", 0.2052, 0.8683, 0.5394], ["C", "2i", 0.2584, 0.2998, 0.3172], ["O", "2i", 0.1662, 0.5928, -0.0052], ["O", "2i", 0.3167, 0.9045, 0.1613], ["O", "2i", 0.4456, 0.7109, 0.9605], ["O", "2i", 0.4648, 0.6733, 0.2596], ["Cl", "2i", 0.3498, 0.72, 0.0948]], "relaxed_in": "r²SCAN+rVV10", "starting_structure": "a measured one from the Crystallography Open Database"}, "values": {"band_gap_eV": 4.06, "gap_type": "between opposite spins", "valence_top_at": "zone-boundary point k = (0, 0.5, 0)", "conduction_bottom_at": "zone-boundary point k = (0.5, 0, −0.5)", "least_direct_gap_eV": 4.36, "least_direct_gap_at": "zone-boundary point k = (0, 0.5, 0)", "sizes_of_the_largest_moments_within_atomic_spheres_μB": {"Cu": 0.71}}, "ground_state": {"method": "r²SCAN+rVV10", "program": "dft", "energy_above_hull_meV_per_atom": 565, "band_gap_eV": 1.84, "magnetic_order": "ferromagnetic", "kind_of_order_is_decided_in_this_method": false}, "notes_on_the_results": {"notes": ["The valence top is in the majority spin, and the conduction bottom in the other.", "The remaining notes are on the crystal's structure and ground state.", "Its volume ends 6% smaller than in the measured structure from which it began. The calculation leaves out thermal and zero-point expansion.", "The magnetic order is undecided, since the lowest states are too close to rank with confidence. The spins lie 7.6 Å or more apart and hardly couple, so they would be paramagnetic at all but the lowest temperatures."]}, "run_times": {"this_property": ["HSE06 single point with band energies (43 atoms, 3×3×3 k-mesh, bands at 7 k-points, spin-polarised): 87 s on 16 vCPUs (AMD EPYC)."]}}